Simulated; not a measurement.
{"formula": "CoP2", "space_group": "P2_1/c", "property": "relaxed structure and ground state", "method": {"name": "BEEF-vdW", "program": "VASP 6.6.1", "in_general": "The crystal is relaxed with density functional theory in VASP, a plane-wave PAW code, using BEEF-vdW, a nonlocal van der Waals functional that was trained on molecules, solids and surfaces, with spin. DFT starts from a learned potential's guess (PET-MAD or PET-OMat) where that lies near the starting structure, and from the starting structure too where the guess goes far. A few collinear magnetic orders are tried wherever a moment survives, and the relaxation keeps the starting symmetry unless such an order lowers it. All this is at 0 K, for perfectly ordered crystals, without zero-point energy, spin–orbit coupling or a Hubbard U. VASP gives the energies, forces and stresses, and our own optimiser moves the atoms and the cell, with the stress corrected for the finite cutoff."}, "values": {"volume_Å3_per_atom": 13.2, "density_g_per_cm3": 5.07, "formation_energy_eV_per_atom": -0.469, "band_gap_eV": 0.43, "least_direct_gap_eV": 0.44, "magnetic_order": "none"}, "structure": {"cell": {"a": 5.558, "b": 5.563, "c": 5.627, "beta": 114.45}, "sites": [["Co", "4e", 0.2282, 0.0015, 0.2122], ["P", "4e", 0.1612, 0.1278, 0.8176], ["P", "4e", 0.3415, 0.6264, 0.133]], "relaxed_in": "BEEF-vdW", "starting_structure": "a measured one from the Crystallography Open Database", "before_relaxation": {"space_group": "P2_1/c", "cell": {"a": 5.551, "b": 5.549, "c": 5.614, "beta": 114.71}, "sites": [["Co", "4e", 0.2292, 0.0012, 0.2141], ["P", "4e", 0.1617, 0.1279, 0.818], ["P", "4e", 0.341, 0.6267, 0.1352]]}}, "measured": ["Measured at an unlisted temperature: a = 5.551 Å, b = 5.549 Å, c = 5.614 Å and β = 114.71° (Jeitschko et al., Journal of Solid State Chemistry 52, 320, 1984; COD 1536136). The relaxed volume is 0.8% larger. In the measured cell, the relaxed fractional coordinates put every atom within 0.02 Å of its measured place."], "notes_on_the_results": {"notes": ["Relaxed CoP₂: space group P2_1/c, 12 atoms in the primitive cell, 13.20 Å³ per atom, 5.07 g/cm³", "Neighbours: Co has 6 P at 2.21 to 2.30 Å and 1 Co at 2.67 Å [CoP₆ octahedron, angles 80 to 106°]. P1 has 3 Co (1 at 2.21 and 2 at 2.22 Å) and 1 P at 2.22 Å. P2 has 1 P at 2.22 Å and 3 Co (1 at 2.28, 1 at 2.29 and 1 at 2.30 Å).", "Formation energy: −0.469 eV per atom, from ferromagnetic hcp Co (space group P6_3/mmc) and black P (space group Cmce; measured enthalpies start from red P or else from white P, which lies higher).", "Magnetism: no moments survive from a start with parallel spins.", "Band gap (BEEF-vdW): 0.43 eV, indirect, from the zone-boundary point k = (0.5, 0, 0) to a point near k = (0.18, 0.42, 0.23). The least direct gap is 0.44 eV, at the zone-boundary point k = (0.5, 0, 0). Here k is in the reciprocal axes of the conventional cell."]}, "run_times": {"this_calculation": ["The learned potential PET-OMat, first guess at the structure, which DFT may not use (12 atoms): 7 s on 4 vCPUs (Intel Xeon).", "VASP, BEEF-vdW single point, 2 runs (12 atoms): 60 s (36 k-points, spin-polarised, light settings) and 2.0 min (128 k-points) on 16 vCPUs.", "The learned potential PET-OMat, finite-difference Hessian to precondition DFT's relaxation (12 atoms): 9 s on 4 vCPUs (Intel Xeon).", "VASP, BEEF-vdW relaxation (12 atoms, 60 k-points, 4 steps): 5.4 min on 16 vCPUs (AMD EPYC).", "VASP, BEEF-vdW single point with band energies (12 atoms, 128 k-points, bands at 337 k-points): 6.4 min on 16 vCPUs (Intel Xeon).", "Together these used 4.0 vCPU-hours."]}}